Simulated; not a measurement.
{"formula": "Mn2VGa", "space_group": "Fm-3m", "property": "an error bar on a formation energy", "method": {"name": "BEEF-vdW's ensemble, starting from the crystal as relaxed in r²SCAN", "program": "VASP 6.6.1", "settings": {"compare": "elements"}, "run_in": "BEEF-vdW", "as_run": ["Energies in BEEF-vdW, by VASP. Each spread is one standard deviation over its ensemble of functionals, with the structures and densities held.", "The crystal was relaxed again in BEEF-vdW, from its ground state's magnetic order, and its volume fell by 10.3%."], "by_quantity": ["formation energy: BEEF-vdW, with its ensemble's spread"], "in_general": "The crystal, its elements and competing phases are relaxed in BEEF-vdW, a trained functional with an ensemble of variants (Wellendorff et al., 2012). Of our 124 nonmagnetic compounds, 65% had a measured enthalpy within one spread. BEEF-vdW's formation enthalpies were 0.18 eV per atom too shallow for insulators, 0.12 for carbides, nitrides and borides, and about right for intermetallics. The spread misses errors that all variants share, as in NiO. VASP gives the energies, their parts, forces and stresses, and ASE makes the ensemble's members from the parts. Our own scripts step the structures to their minima, take differences between phases, and work out the members' spread and shares."}, "notes": ["Energies in BEEF-vdW, by VASP. Each spread is one standard deviation over its ensemble of functionals, with the structures and densities held.", "It wasn't set against any competing phase.", "All the ensemble's functionals are GGAs, so its spread leaves out what a U or exact exchange would do to d or f electrons with moments. Our 124 test compounds had no moments."], "structure": {"cell": {"a": 6.052}, "sites": [["Mn", "8c", 0.25, 0.25, 0.25], ["V", "4a", 0, 0, 0], ["Ga", "4b", 0.5, 0.5, 0.5]], "relaxed_in": "r²SCAN", "starting_structure": "a calculated one from the Materials Project"}, "values": {"formation_energy_in_BEEF-vdW_in_eV_per_atom": "-0.221 (relaxed again to a volume 10% smaller than its ground state's)", "spread_of_the_formation_energy_over_BEEF-vdW's_ensemble_in_eV_per_atom": "0.09 (relaxed again to a volume 10% smaller than its ground state's)"}, "notes_on_the_results": {"notes": ["The crystal was relaxed again in BEEF-vdW, from its ground state's magnetic order, and its volume fell by 10.3%.", "Formation energy: −0.221 eV per atom, with a spread of 0.090, from α-Mn (space group I-43m, taken as ferrimagnetic, unlike the real metal), bcc V (space group Im-3m) and α-Ga (space group Cmce).", "In BEEF-vdW the crystal relaxed again to a volume 10% smaller than its ground state's. So a difference from a value for the ground state's structure may be partly the structure's."], "on_the_method": {"uncertainty_of_the_calculation": {"formation energy": "0.09 eV per atom"}}}, "run_times": {"this_calculation": ["VASP, BEEF-vdW single point (4 atoms, 5×5×5 k-mesh, spin-polarised, light settings): 35 s on 16 vCPUs (AMD EPYC).", "The learned potential PET-OMat, finite-difference Hessian to precondition DFT's relaxation, 2 runs (4 atoms): 10 to 13 s each on 4 vCPUs (Intel Xeon).", "VASP, BEEF-vdW relaxation, 2 runs (4 atoms, spin-polarised): 74 s (7×7×7 k-mesh, 3 steps) and 8.1 min (2,000 k-points, 6 steps) on 16 vCPUs.", "VASP, BEEF-vdW single point with its error ensemble, 3 runs: from 22 s (1 atom, 20×20×20 k-mesh) to 2.6 min (4 atoms, 1,440 k-points) on 16 vCPUs, summing to 4.1 min.", "VASP, BEEF-vdW single point with its error ensemble (29 atoms, 6×6×6 k-mesh, spin-polarised): 30 min on 32 vCPUs (AMD EPYC).", "Together these used 20 vCPU-hours."]}}